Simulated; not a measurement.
{"material": "amorphous AlHoO₃ on monolayer MoSe₂", "family": "amorphous insulators on monolayer channels", "design": {"channel": "MoSe2", "host": "Al", "guest": "Ho", "share": 0.5, "nitrogen": 0}, "what": "one periodic stack of amorphous AlHoO₃ and monolayer MoSe₂, with two interfaces", "formula": "Al26Ho26Mo12H8O82Se24", "method": "A stack is periodic, with one perfect trigonal prismatic sheet of 12 formula units between the two faces of a film of the insulator. The film was melted and quenched alone by the learned potential PET-MAD, with every mass set to 25 u, and four hydrogens on each face, which extra anions balance (two H₂O in an oxide). Restraints kept it within 21 Å, the anions apart, and each hydrogen on an anion near its face. That potential, with D3's dispersion, laid the sheet on the film and set the stack's height. Then r²SCAN+rVV10 relaxed its atoms for up to about eight steps at Γ, and r²SCAN at one other k-point lined up the sheet and the film's middle by the potentials at their atoms. The insulator's edges are medians over 6 cells of the glass alone, which PET-MAD quenched and r²SCAN relaxed. They are from PBE0 with 1/ε∞ of exact exchange, in one snapshot of PET-MAD's zero-point and 300 K vibrations. The sheet is cut from the 2H crystal, as r²SCAN+rVV10 relaxes that. Its edges are the free sheet's in HSE06, each moved as spin–orbit coupling moves r²SCAN's. The code is our DFT code, but for the crystal, the spin–orbit shifts and the glass's ε∞, which are VASP's.", "check_against_measurements": {"summary": "This method failed its check, against 20 barriers for holes by photoemission on MoS₂ and WS₂ of one or more layers. A change of insulator was 1.31 eV off (root mean square), where 0.5 was allowed and predicting no change gives 1.28. The values were 1.0 eV off, and the worst, one each of TiO₂ and ZnO, 2.5 eV. Three changes of channel on silica were 0.95 eV off, against 0.57. Six conduction edges by internal photoemission were from 0.4 eV too low to 1.4 eV too high. These figures are from before hydrogen was tethered to the anions in the melt. The channel's gap, which the barrier for electrons subtracts, is unchecked, as are the density, the permittivity and the bonds.", "properties": {}}, "known_limit": "Where our DFT code holds a lanthanide's 4f shell in the core, it uses pslibrary's PAW files with an added f projector. That projector was set by agreement with VASP, so a repeat in VASP isn't wholly independent.", "caveats": ["The barriers rest on the dipoles of the film's faces, which the potential and the assumed amount of hydrogen set, and the standard errors leave that out. The potential feels no long-range field, and nothing keeps a film unpolarised. So a stack's barriers are for the film's middle, between faces whose own can differ by 2 eV. An insulator that is grown on a sheet may meet it quite differently, and its screening of the sheet's gap isn't included.", "A stack has a gap if r²SCAN gives it over 0.3 eV at its one k-point. The others are averaged in, and the mean is unsound if they are the majority.", "The learned potential treated Ho as Y. DFT has Ho with its 4f shell in the core, so the edges leave out any 4f levels.", "By our own rule, a cell is partly crystallised if its cations' strongest Bragg peak is over half a perfect crystal's. Glassy ones have 0.15 to 0.4 of it, and some lie between.", "The hybrid's gaps of these glasses can miss those of real films by about 2 eV either way. Silica's is 9.9 eV against a measured 8.9 (Afanas'ev and Stesmans, 2000).", "The quick quench leaves defects in some films, such as molecules of water, or silicon with under four anions."], "this_stack": {"electron_barrier_ev": 2.72, "hole_barrier_ev": 1.852, "r2scan_gap_at_one_k_point_ev": 1.952}, "mean_of_all_stacks": {"electron_barrier_ev": 2.494, "hole_barrier_ev": 2.077, "percent_with_a_gap": 100.0}, "partly_crystallised": false, "strongest_bragg_peak_of_the_cations": 0.168, "closest_pair_across_without_hydrogen": {"atoms": "Se–O", "angstrom": 3.13}, "hydrogens_on_no_anion": 0, "oxygens_with_two_or_more_hydrogens": 0, "quench_ps": 13.8, "structure_from_learned_potential": {"lattice_angstrom": [[11.46, 0.0, 0.0], [-5.73, 9.924, 0.0], [0.0, 0.0, 25.93]], "sites_fractional": [["Mo", 0.1438, 0.6577, 0.0574], ["Se", 0.8096, 0.3254, 0.9922], ["Se", 0.811, 0.3281, 0.1194], ["Mo", 0.3113, 0.9908, 0.0585], ["Se", 0.9783, 0.6591, 0.993], ["Se", 0.976, 0.6569, 0.1209], ["Mo", 0.1435, 0.1572, 0.0574], ["Se", 0.8103, 0.8237, 0.9929], ["Se", 0.8098, 0.825, 0.1212], ["Mo", 0.3098, 0.4912, 0.0577], ["Se", 0.976, 0.158, 0.9936], ["Se", 0.973, 0.1585, 0.118], ["Mo", 0.477, 0.8242, 0.0578], ["Se", 0.1459, 0.4932, 0.9928], ["Se", 0.142, 0.4904, 0.1214], ["Mo", 0.4771, 0.325, 0.0576], ["Se", 0.1451, 0.9892, 0.995], ["Se", 0.1427, 0.9907, 0.1213], ["Mo", 0.6438, 0.6584, 0.0574], ["Se", 0.3093, 0.324, 0.994], ["Se", 0.3097, 0.3239, 0.1213], ["Mo", 0.8078, 0.9886, 0.0564], ["Se", 0.4762, 0.6572, 0.9937], ["Se", 0.477, 0.6576, 0.1214], ["Mo", 0.6439, 0.1589, 0.0568], ["Se", 0.3111, 0.8249, 0.994], ["Se", 0.31, 0.8234, 0.1218], ["Mo", 0.81, 0.4929, 0.0562], ["Se", 0.4759, 0.1577, 0.9938], ["Se", 0.4785, 0.1593, 0.1217], ["Mo", 0.9758, 0.8235, 0.0576], ["Se", 0.6416, 0.4912, 0.9931], ["Se", 0.6445, 0.492, 0.121], ["Mo", 0.9773, 0.328, 0.056], ["Se", 0.6421, 0.9905, 0.993], ["Se", 0.6444, 0.9926, 0.1207], ["O", 0.8786, 0.0445, 0.4501], ["O", 0.7635, 0.3449, 0.4147], ["O", 0.8373, 0.0933, 0.5534], ["O", 0.0758, 0.2799, 0.514], ["Al", 0.9645, 0.102, 0.5082], ["O", 0.6446, 0.1112, 0.7257], ["O", 0.9283, 0.4667, 0.8512], ["Al", 0.3191, 0.2433, 0.7601], ["O", 0.248, 0.1641, 0.6999], ["O", 0.9699, 0.9078, 0.7465], ["Al", 0.6161, 0.5832, 0.5057], ["O", 0.1602, 0.2198, 0.3278], ["O", 0.0795, 0.9109, 0.3407], ["Al", 0.4237, 0.6105, 0.4144], ["O", 0.1995, 0.1731, 0.8078], ["Ho", 0.9721, 0.2986, 0.5921], ["O", 0.8214, 0.2186, 0.2286], ["O", 0.9217, 0.447, 0.5082], ["O", 0.4376, 0.4338, 0.2696], ["O", 0.7276, 0.9301, 0.7737], ["Al", 0.7281, 0.1222, 0.6671], ["O", 0.909, 0.8742, 0.6307], ["O", 0.1713, 0.4697, 0.2747], ["Ho", 0.276, 0.2145, 0.2635], ["O", 0.6667, 0.6153, 0.2984], ["Ho", 0.9801, 0.0154, 0.3769], ["Ho", 0.2373, 0.6098, 0.3292], ["O", 0.171, 0.34, 0.7238], ["O", 0.235, 0.7983, 0.3195], ["Al", 0.5599, 0.8367, 0.7994], ["Al", 0.0245, 0.8957, 0.5823], ["Ho", 0.2909, 0.3478, 0.5529], ["Ho", 0.3071, 0.5549, 0.7543], ["Al", 0.2386, 0.9558, 0.3136], ["O", 0.2767, 0.7625, 0.6091], ["Al", 0.1992, 0.263, 0.8643], ["O", 0.4927, 0.6683, 0.8204], ["O", 0.8981, 0.2434, 0.7835], ["Al", 0.0223, 0.6072, 0.539], ["O", 0.5761, 0.9886, 0.4048], ["Al", 0.4753, 0.2607, 0.5003], ["Al", 0.4811, 0.5111, 0.8321], ["O", 0.3871, 0.4161, 0.6378], ["O", 0.3641, 0.3953, 0.873], ["O", 0.0663, 0.5287, 0.3886], ["Ho", 0.85, 0.4774, 0.6605], ["O", 0.972, 0.7321, 0.5489], ["O", 0.4829, 0.416, 0.5034], ["O", 0.0872, 0.3211, 0.8673], ["Ho", 0.2168, 0.0147, 0.4752], ["O", 0.5412, 0.7636, 0.2594], ["Al", 0.7287, 0.2574, 0.2741], ["O", 0.1299, 0.2617, 0.6156], ["O", 0.094, 0.1814, 0.2255], ["Ho", 0.0814, 0.7502, 0.3869], ["Ho", 0.6185, 0.4171, 0.7505], ["Al", 0.5883, 0.4359, 0.2935], ["O", 0.6451, 0.5298, 0.8261], ["Al", 0.8873, 0.7415, 0.4928], ["Al", 0.2342, 0.2946, 0.6684], ["Al", 0.5577, 0.5478, 0.6387], ["Al", 0.0072, 0.3765, 0.8287], ["O", 0.6408, 0.3406, 0.262], ["O", 0.4235, 0.9585, 0.5005], ["O", 0.5692, 0.6326, 0.4445], ["O", 0.1775, 0.9438, 0.6113], ["O", 0.8753, 0.5909, 0.3648], ["O", 0.4573, 0.2135, 0.7671], ["Al", 0.5112, 0.6094, 0.2882], ["O", 0.8272, 0.4787, 0.744], ["Al", 0.3226, 0.9361, 0.6204], ["O", 0.7589, 0.7744, 0.507], ["O", 0.7658, 0.2531, 0.623], ["Ho", 0.6602, 0.9498, 0.3275], ["O", 0.027, 0.9941, 0.5308], ["Ho", 0.7152, 0.629, 0.3805], ["O", 0.2914, 0.5307, 0.5253], ["O", 0.1534, 0.1298, 0.432], ["Al", 0.7326, 0.0913, 0.7789], ["Al", 0.7687, 0.4042, 0.4776], ["Ho", 0.3562, 0.7422, 0.5311], ["O", 0.5983, 0.7108, 0.6648], ["O", 0.4217, 0.4299, 0.7677], ["O", 0.8875, 0.1416, 0.6902], ["O", 0.5839, 0.0009, 0.82], ["O", 0.557, 0.3975, 0.3608], ["O", 0.3984, 0.7394, 0.4396], ["Ho", 0.4611, 0.8174, 0.6683], ["O", 0.4515, 0.6428, 0.3465], ["O", 0.3352, 0.9369, 0.6888], ["O", 0.4358, 0.8017, 0.7521], ["O", 0.938, 0.7278, 0.8405], ["O", 0.2795, 0.9149, 0.4138], ["Ho", 0.5518, 0.1901, 0.374], ["Ho", 0.6792, 0.8776, 0.4527], ["O", 0.6177, 0.1101, 0.308], ["O", 0.1938, 0.8953, 0.7818], ["O", 0.8674, 0.0776, 0.3244], ["Ho", 0.4237, 0.0057, 0.765], ["O", 0.7462, 0.8377, 0.3783], ["Ho", 0.1282, 0.4647, 0.4666], ["O", 0.5817, 0.8624, 0.5336], ["O", 0.6078, 0.6061, 0.5743], ["Al", 0.9991, 0.2961, 0.7217], ["O", 0.8704, 0.3512, 0.3142], ["O", 0.004, 0.417, 0.6786], ["Ho", 0.7155, 0.8347, 0.5848], ["O", 0.3554, 0.1312, 0.3297], ["O", 0.3276, 0.1705, 0.5361], ["O", 0.2404, 0.003, 0.2467], ["O", 0.4234, 0.192, 0.4383], ["Ho", 0.3146, 0.2814, 0.3893], ["O", 0.7613, 0.5624, 0.4788], ["O", 0.4925, 0.0109, 0.6094], ["O", 0.2779, 0.4545, 0.4134], ["O", 0.6337, 0.2739, 0.5126], ["O", 0.1549, 0.6703, 0.4958], ["Al", 0.8908, 0.4465, 0.3688], ["O", 0.6777, 0.9578, 0.6453], ["O", 0.0546, 0.6816, 0.69], ["Ho", 0.009, 0.2667, 0.2835], ["O", 0.6557, 0.4862, 0.6696], ["Al", 0.4164, 0.9049, 0.4357], ["O", 0.1081, 0.0944, 0.8935], ["O", 0.0281, 0.5401, 0.5989], ["Ho", 0.6236, 0.0823, 0.5473], ["Ho", 0.8147, 0.9117, 0.7005], ["O", 0.9939, 0.8265, 0.4432], ["Ho", 0.063, 0.9532, 0.821], ["Ho", 0.1319, 0.9231, 0.6978], ["O", 0.1157, 0.5128, 0.7869], ["Ho", 0.0119, 0.63, 0.7781], ["Al", 0.1456, 0.6176, 0.6522], ["O", 0.2832, 0.6122, 0.6794], ["H", 0.1771, 0.9369, 0.2232], ["H", 0.057, 0.1479, 0.1919], ["H", 0.7791, 0.1538, 0.2016], ["H", 0.553, 0.7767, 0.2226], ["H", 0.9386, 0.6886, 0.8733], ["H", 0.8548, 0.4336, 0.8747], ["H", 0.7314, 0.6057, 0.8361], ["H", 0.0549, 0.0848, 0.9236]]}, "structure_after_r2scan": {"lattice_angstrom": [[11.46, 0.0, 0.0], [-5.73, 9.924, 0.0], [0.0, 0.0, 25.93]], "sites_fractional": [["Mo", 0.0807, 0.5984, 0.0562], ["Se", 0.7481, 0.2664, 0.9909], ["Se", 0.7461, 0.2662, 0.1183], ["Mo", 0.2483, 0.9322, 0.0562], ["Se", 0.9152, 0.6001, 0.9916], ["Se", 0.9132, 0.5976, 0.1202], ["Mo", 0.0821, 0.0993, 0.0563], ["Se", 0.7478, 0.7649, 0.9917], ["Se", 0.7462, 0.765, 0.12], ["Mo", 0.2475, 0.4334, 0.0564], ["Se", 0.9148, 0.0992, 0.9919], ["Se", 0.9132, 0.0987, 0.1191], ["Mo", 0.4144, 0.7653, 0.056], ["Se", 0.0819, 0.4335, 0.9915], ["Se", 0.0801, 0.4317, 0.1207], ["Mo", 0.416, 0.2662, 0.0551], ["Se", 0.0806, 0.9304, 0.9929], ["Se", 0.0812, 0.932, 0.1204], ["Mo", 0.5801, 0.5984, 0.0556], ["Se", 0.2485, 0.2678, 0.9926], ["Se", 0.2511, 0.2668, 0.1197], ["Mo", 0.747, 0.9314, 0.0554], ["Se", 0.4133, 0.5986, 0.9916], ["Se", 0.4146, 0.5993, 0.1204], ["Mo", 0.5806, 0.0984, 0.0548], ["Se", 0.2475, 0.7651, 0.9921], ["Se", 0.2478, 0.7652, 0.1203], ["Mo", 0.7472, 0.4332, 0.0551], ["Se", 0.4133, 0.0979, 0.991], ["Se", 0.416, 0.0998, 0.1196], ["Mo", 0.9137, 0.7648, 0.0565], ["Se", 0.5809, 0.4331, 0.9907], ["Se", 0.5812, 0.4324, 0.1197], ["Mo", 0.9151, 0.2671, 0.0554], ["Se", 0.5803, 0.9307, 0.9912], ["Se", 0.5814, 0.933, 0.1197], ["O", 0.8958, 0.0608, 0.4508], ["O", 0.7769, 0.3632, 0.4145], ["O", 0.8539, 0.114, 0.5532], ["O", 0.093, 0.3003, 0.5144], ["Al", 0.9821, 0.1209, 0.5088], ["O", 0.6609, 0.1224, 0.7253], ["O", 0.9452, 0.4769, 0.8505], ["Al", 0.3357, 0.2535, 0.759], ["O", 0.264, 0.1762, 0.6988], ["O", 0.9882, 0.9215, 0.7451], ["Al", 0.6322, 0.5983, 0.5055], ["O", 0.1721, 0.2372, 0.3308], ["O", 0.096, 0.9327, 0.3409], ["Al", 0.437, 0.6247, 0.4168], ["O", 0.2163, 0.1835, 0.8068], ["Ho", 0.988, 0.3148, 0.5913], ["O", 0.8449, 0.2437, 0.2316], ["O", 0.9382, 0.4653, 0.5083], ["O", 0.4496, 0.4491, 0.2707], ["O", 0.744, 0.9415, 0.7721], ["Al", 0.745, 0.1347, 0.6667], ["O", 0.9229, 0.8908, 0.6292], ["O", 0.197, 0.4889, 0.2803], ["Ho", 0.2827, 0.2354, 0.2663], ["O", 0.677, 0.6307, 0.3002], ["Ho", 0.9958, 0.0341, 0.3783], ["Ho", 0.2557, 0.6337, 0.3331], ["O", 0.1892, 0.3537, 0.7233], ["O", 0.2488, 0.8188, 0.3183], ["Al", 0.577, 0.848, 0.7987], ["Al", 0.0424, 0.914, 0.5823], ["Ho", 0.3051, 0.3631, 0.5522], ["Ho", 0.3251, 0.5672, 0.754], ["Al", 0.2531, 0.9769, 0.3125], ["O", 0.2935, 0.7739, 0.6104], ["Al", 0.214, 0.2703, 0.8635], ["O", 0.5089, 0.6786, 0.8197], ["O", 0.9152, 0.2558, 0.7828], ["Al", 0.0379, 0.6241, 0.5406], ["O", 0.592, 0.994, 0.4063], ["Al", 0.4903, 0.2761, 0.5003], ["Al", 0.4959, 0.5202, 0.8311], ["O", 0.4035, 0.4279, 0.6358], ["O", 0.3791, 0.4034, 0.8724], ["O", 0.0842, 0.5523, 0.3903], ["Ho", 0.863, 0.4846, 0.6601], ["O", 0.9889, 0.7501, 0.5489], ["O", 0.4973, 0.4315, 0.5022], ["O", 0.1006, 0.3269, 0.8675], ["Ho", 0.2322, 0.0317, 0.4749], ["O", 0.558, 0.785, 0.2637], ["Al", 0.7485, 0.2764, 0.2774], ["O", 0.1453, 0.2792, 0.6152], ["O", 0.1013, 0.2039, 0.2259], ["Ho", 0.0964, 0.7727, 0.3858], ["Ho", 0.6333, 0.4281, 0.7489], ["Al", 0.5996, 0.452, 0.2952], ["O", 0.6603, 0.5384, 0.8246], ["Al", 0.9042, 0.7581, 0.4925], ["Al", 0.251, 0.3078, 0.6673], ["Al", 0.5739, 0.5605, 0.6378], ["Al", 0.0244, 0.3867, 0.8285], ["O", 0.6588, 0.3584, 0.267], ["O", 0.4421, 0.9737, 0.5006], ["O", 0.5862, 0.6519, 0.4453], ["O", 0.1932, 0.9546, 0.6124], ["O", 0.8906, 0.6114, 0.3656], ["O", 0.4748, 0.2248, 0.7656], ["Al", 0.5214, 0.6252, 0.2902], ["O", 0.8409, 0.4861, 0.7431], ["Al", 0.34, 0.9484, 0.6207], ["O", 0.777, 0.7921, 0.5073], ["O", 0.785, 0.2708, 0.625], ["Ho", 0.6784, 0.9684, 0.3304], ["O", 0.0473, 0.0152, 0.5313], ["Ho", 0.7282, 0.6458, 0.3813], ["O", 0.3128, 0.5496, 0.5259], ["O", 0.169, 0.1463, 0.4327], ["Al", 0.7496, 0.1025, 0.7781], ["Al", 0.7841, 0.4204, 0.4782], ["Ho", 0.3741, 0.7596, 0.5327], ["O", 0.6128, 0.724, 0.663], ["O", 0.4375, 0.4405, 0.7667], ["O", 0.905, 0.1548, 0.69], ["O", 0.6013, 0.0121, 0.8195], ["O", 0.5682, 0.4155, 0.3627], ["O", 0.4011, 0.7472, 0.4404], ["Ho", 0.4777, 0.8295, 0.6684], ["O", 0.464, 0.6579, 0.349], ["O", 0.355, 0.95, 0.6891], ["O", 0.4527, 0.8135, 0.7516], ["O", 0.9602, 0.7383, 0.8368], ["O", 0.2952, 0.9307, 0.4144], ["Ho", 0.5655, 0.2144, 0.3733], ["Ho", 0.6981, 0.8941, 0.4534], ["O", 0.6377, 0.1294, 0.3114], ["O", 0.2176, 0.918, 0.7805], ["O", 0.8851, 0.0976, 0.3262], ["Ho", 0.4429, 0.0187, 0.7645], ["O", 0.7658, 0.8552, 0.3791], ["Ho", 0.1494, 0.4887, 0.4686], ["O", 0.5999, 0.8785, 0.5329], ["O", 0.6259, 0.6202, 0.5738], ["Al", 0.0174, 0.3097, 0.7211], ["O", 0.8918, 0.373, 0.3165], ["O", 0.0237, 0.4341, 0.6796], ["Ho", 0.7288, 0.8457, 0.5852], ["O", 0.3697, 0.1526, 0.3288], ["O", 0.3418, 0.1861, 0.5354], ["O", 0.2475, 0.0267, 0.246], ["O", 0.4376, 0.2066, 0.4381], ["Ho", 0.3287, 0.2993, 0.3913], ["O", 0.777, 0.5789, 0.4786], ["O", 0.5093, 0.0212, 0.6086], ["O", 0.2923, 0.4675, 0.416], ["O", 0.6486, 0.2883, 0.5125], ["O", 0.1739, 0.6867, 0.4995], ["Al", 0.9085, 0.4686, 0.3708], ["O", 0.6952, 0.9706, 0.6452], ["O", 0.0734, 0.696, 0.6922], ["Ho", 0.0261, 0.29, 0.2877], ["O", 0.6729, 0.5008, 0.6695], ["Al", 0.4305, 0.9175, 0.4362], ["O", 0.1221, 0.1, 0.8923], ["O", 0.0401, 0.5541, 0.6003], ["Ho", 0.638, 0.0941, 0.5462], ["Ho", 0.8344, 0.9284, 0.6992], ["O", 0.0136, 0.8462, 0.4439], ["Ho", 0.0809, 0.9639, 0.8188], ["Ho", 0.1519, 0.9344, 0.6985], ["O", 0.1345, 0.524, 0.7872], ["Ho", 0.0255, 0.6345, 0.7763], ["Al", 0.1599, 0.6269, 0.6539], ["O", 0.3008, 0.6249, 0.68], ["H", 0.1817, 0.9606, 0.2232], ["H", 0.0371, 0.1272, 0.2064], ["H", 0.8094, 0.183, 0.203], ["H", 0.5689, 0.8044, 0.2274], ["H", 0.9555, 0.696, 0.8694], ["H", 0.8587, 0.4374, 0.8669], ["H", 0.7462, 0.6149, 0.8343], ["H", 0.0601, 0.089, 0.9194]]}, "definitions": "The barrier for holes is the channel's valence edge less the insulator's, and that for electrons is the insulator's conduction edge less the channel's. By our own rule, the glass's valence edge passes over one filled level for every 20 anions, which in oxides usually puts it 0.2 to 0.7 eV under the highest, and with nitrogen can put it further. Its conduction edge passes over up to as many empty levels that are spread over fewer than ten atoms.", "run_times": ["r²SCAN and HSE06 on the channel in our DFT code, 2 runs (3 to 12 atoms): 10 to 58 s each on 16 vCPUs (AMD EPYC).", "melt, quench and vibrations of the glass with PET-MAD, 6 runs (110 atoms): 1,949 to 2,790 s each on 4 vCPUs (AMD EPYC).", "r²SCAN relaxation of the glass in our DFT code, 6 runs (110 atoms): 90 to 721 s each on 16 vCPUs (AMD EPYC, Intel Xeon).", "levels of the glass in our DFT code, once with HSE06 and twice with dielectric-dependent PBE0, 6 runs (110 atoms): 188 to 344 s each on 16 vCPUs (AMD EPYC).", "melt and quench of the film with PET-MAD, 16 runs (142 atoms): 1,710 to 2,737 s each on 4 vCPUs (AMD EPYC).", "relaxation of the sheet on the film with PET-MAD and D3, 16 runs (178 atoms): 414 to 959 s each on 4 vCPUs (AMD EPYC).", "r²SCAN+rVV10 relaxation of the stack in our DFT code, 16 runs (178 atoms): 90 to 227 s each on 16 vCPUs (AMD EPYC, Intel Xeon)."]}